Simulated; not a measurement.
{"formula": "LaPt4CuGa2", "space_group": "R-3m", "property": "orbital make-up of the electronic states", "method": {"name": "r²SCAN, with Löwdin's projections of the states", "program": "our DFT code", "known_error": "In our tests on 61 crystals, our DFT code and VASP agreed within 0.05 eV on a centre and 1 point on a share nine times in ten, but another choice of orbitals often changes a share by 10 to 60% of itself, and typically moves a centre by 0.1 eV, or by 0.3 for an early metal's d and 0.7 for a metal's p."}, "notes": ["Our DFT code projects the states on free atoms' orbitals, made orthogonal by Löwdin's method, and our own script averages over energy, so counts and shares are approximate.", "A shell's centre is the mean energy of the middle 80% of its filled states, over all its element's atoms, and its marks are the means around their 10% and 90% points. Its count includes its share of the bonds, so a formally empty shell has one too.", "Energies are from the Fermi level, and states are counted down to −12 eV, or −17 for La 5d, Ga 4s and Ga 4p. A shell may have gaps between its marks, so its centre is a mean and needn't be a level. Weight in a distant band can pull a mark far out, and the centre too.", "Densities of states are of both spins, and are converged to about 5%, except beside narrow peaks and in dips. Those at the Fermi level are averaged over about 0.1 eV, so beside a steep edge they take in its tail.", "The rest of the states lies in shells that aren't named, such as most elements' outer s, or in no orbital, as between the atoms. Most metals' empty p shells aren't projected on, so their neighbours' counts and shares take in part of that weight.", "The d shell of La is wide enough to take in part of the neighbours' states, so its weight in the filled states and at the Fermi level can be too high.", "The f shell of La is empty in the free atom, so its count is mixed in from other states, and its weight in the filled states and at the Fermi level depends much on the projection.", "These states are calculated without spin–orbit coupling, which would split Pt 5d."], "values": {"filled_shells": {"La 5d": {"electrons_per_atom": 2.0, "centre_eV": -2.29, "lower_mark_eV": -5.9, "upper_mark_eV": -0.3}, "La 4f": {"electrons_per_atom": 0.2, "centre_eV": -1.74, "lower_mark_eV": -4.3, "upper_mark_eV": -0.2}, "Pt 5d": {"electrons_per_atom": 9.0, "centre_eV": -3.37, "lower_mark_eV": -5.5, "upper_mark_eV": -1.5}, "Cu 3d": {"electrons_per_atom": 9.7, "centre_eV": -2.64, "lower_mark_eV": -4.7, "upper_mark_eV": -1.3}, "Ga 4s": {"electrons_per_atom": 1.2, "centre_eV": -7.3, "lower_mark_eV": -9.3, "upper_mark_eV": -1.9}, "Ga 4p": {"electrons_per_atom": 2.3, "centre_eV": -4.05, "lower_mark_eV": -7.2, "upper_mark_eV": -0.7}}, "states_at_the_fermi_level_per_eV_per_atom": 0.33, "mean_states_per_eV_per_atom_in_ranges_from_the_fermi_level": {"−1.5 to 0 eV": 0.69, "−0.3 to 0 eV": 0.49, "0 to 0.3 eV": 0.34, "0 to 1.5 eV": 0.34}, "shares_at_the_fermi_level_percent": {"Pt 5d": 28, "Ga 4p": 22, "La 5d": 16, "Cu 3d": 5, "Ga 4s": 4, "La 4f": 3, "the rest": 22}, "states_at_the_fermi_level_per_eV_per_atom_of_its_element": {"La 5d": 0.43, "La 4f": 0.081, "Pt 5d": 0.18, "Cu 3d": 0.12, "Ga 4s": 0.053, "Ga 4p": 0.29}}, "structure": {"cell": {"a": 4.251, "c": 26.755}, "sites": [["La", "3a", 0, 0, 0], ["Pt", "6c", 0, 0, 0.1345], ["Pt", "6c", 0, 0, 0.4056], ["Cu", "3b", 0, 0, 0.5], ["Ga", "6c", 0, 0, 0.2364]], "relaxed_in": "r²SCAN", "starting_structure": "a calculated one from the Alexandria database"}, "ground_state": {"method": "r²SCAN", "program": "our DFT code", "energy_above_hull_meV_per_atom": 62, "magnetic_order": "none"}, "notes_on_the_results": {"notes": ["Within 1.5 eV of the Fermi level the density of states, per eV and atom and averaged over about 0.1 eV, is highest (1.45) at −1.40 eV. Within 1.5 eV of the Fermi level it is lowest (0.25) at +0.80 eV."]}, "run_times": {"this_property": ["Our DFT code, r²SCAN single point with density of states (8 atoms, 10×10×10 k-mesh, 18×18×18 k-mesh for the density of states): 50 s on 16 vCPUs (Intel Xeon)."]}}